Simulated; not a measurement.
{"formula": "Mg2MnSbO6", "space_group": "P2_1/m", "property": "Mössbauer parameters", "of": {"nucleus": "121Sb"}, "method": {"name": "r²SCAN", "program": "dft", "known_error": "In our tests its isomer shifts missed 16 measured ones by 0.5 mm/s on average, and its quadrupole couplings missed 83 measured ones of various elements, three of them Sb's, by 10% in the median."}, "notes": ["The parameters are for atoms at rest. Velocities are for the γ ray of 37.13 keV. They are calculated without the U, on the structure and in the magnetic order that r²SCAN+U gave. The coupling is eQVzz, for the ground level's tabulated quadrupole moment Q of −543 mb (Stone, IAEA, INDC(NDS)-0833, 2021).", "The hyperfine field rests on the calculated magnetic order, leaves out its orbital and dipolar parts, and isn't given as a value. At Sb in Pd₂MnSb it was 15% too large (Phys. Rev. C 13, OSTI 7362589).", "The isomer shift is against InSb, from the density at the nucleus by a straight line that is fitted to the measured shifts of 16 sites. In our tests that line put InSb itself at +0.47 mm/s, and not at zero. How well it ranks similar crystals hasn't been tested.", "Spin–orbit coupling is left out, which can move the gradients at and beside Sb. In our tests it moved some heavy elements' by next to nothing, and Bi's in Bi₂Se₃ by over half.", "The gradients are those of the magnetic state, whose order, uneven filling of the orbitals or slight distortion can give a site a gradient or an asymmetry that the structure's symmetry forbids.", "The remaining notes are on the crystal's structure and ground state.", "Another structure of this formula, one from Alexandria in space group P1, lies 55 meV per atom below the crystal.", "In our tests on oxides, the gap in r²SCAN with a U missed measured ones by 0.5 eV on average, and was about as often too wide as too narrow.", "r²SCAN+U can choose the wrong magnetic order, or give one to a crystal that really has none."], "caution": "The crystal's structure or ground state is in some doubt; see the notes after the results.", "values": {"sites": {"Sb": {"isomer_shift_mm_per_s": 7.9, "quadrupole_coupling_mm_per_s": -6.8, "Vzz_1e21_V_per_m2": 15.5, "asymmetry": 0.62, "Vzz_axis": "towards a neighbouring O", "contact_hyperfine_field_T": null}}}, "structure": {"cell": {"a": 5.244, "b": 7.451, "c": 5.344, "beta": 94.72}, "sites": [["Mg", "2e", 0.0261, 0.25, 0.5694], ["Mg", "2e", 0.5331, 0.25, 0.0276], ["Mn", "2a", 0, 0, 0], ["Sb", "2d", 0.5, 0, 0.5], ["O", "2e", 0.6336, 0.25, 0.4202], ["O", "2e", 0.892, 0.25, 0.9273], ["O", "4f", 0.1687, 0.063, 0.3208], ["O", "4f", 0.3438, 0.0705, 0.8015]], "relaxed_in": "r²SCAN+U (U = 1.7 eV on Mn)", "starting_structure": "a calculated one from the Alexandria database"}, "ground_state": {"method": "r²SCAN+U", "program": "dft", "energy_above_hull_meV_per_atom": 84, "magnetic_order": "antiferromagnetic"}, "notes_on_the_results": {"notes": ["At Sb the calculation gives a contact hyperfine field of zero.", "By Löwdin's projections, Sb's valence shell holds 1.00 s and 1.85 p electrons, of which the p orbital along the axis of Vzz holds 0.62 electrons, and the two across it 0.62 each on average. These counts move charge from anions to cations, so they compare only between sites with like neighbours, and to about 0.03 electron. In our tests an imbalance of under 0.2 electron followed the gradient poorly. In a few test crystals an s electron was worth about −19 mm/s of shift, and a p electron +1.", "The remaining notes are on the crystal's structure and ground state.", "The electrons with a U may settle in several states, and this is the lowest that a search found in this cell."]}, "run_times": {"this_property": ["r²SCAN single point, 3 runs (40 atoms, spin-polarised): from 18 s (30 k-points) to 98 s (105 k-points) on 16 vCPUs, summing to 2.9 min.", "r²SCAN single point with electric field gradients (40 atoms, 105 k-points, spin-polarised): 51 s on 16 vCPUs (AMD EPYC).", "Together these used 59 vCPU-minutes."]}}